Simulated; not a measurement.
{"series": "A molecule breaks one of a surface atom's bonds (the etchant: Cl₂; the proton's relay: none; the atom's end groups: F₂; the atom's bonds to the solid: 2; the earlier steps: 1 × F₂; the kind of bond: one to the solid)", "what_changes": "the surface and its site", "about": "These values are gathered from the members' own records, and the series may have further members that aren't given here. A pair of members is compared in the methods that have both. The methods disagree on it if two put it in opposite orders, each by more than any stated margin, and it's otherwise too close to tell if one is within that margin. Signs are counted likewise. A percentage is null where the mean size is within the margin. Agreement between methods doesn't show that they're right.", "quantities": [{"quantity": "the barrier from the lowest earlier minimum on the surface to the saddle, in eV", "methods_and_checks": ["Plane-wave PAW DFT on slabs in VASP 6.6.1, with no zero-point terms. A learned potential proposed the structures, r²SCAN+rVV10 converged them, and any other method is a single point on those. Where 17 saddles from the same search were set against experiments, mostly for small molecules on silicon and metals, r²SCAN+rVV10's energy from the gas was off by 0.38 eV on average (70% of their mean size), and too low in 16. Against seven measured activation energies of eliminations from silanes, halodisilanes and germanes in the gas, r²SCAN+rVV10 with zero-point terms was off by 0.18 eV on average (8%), and missed our mark on the changes between like reactions (0.28 eV off, or about 100% of their mean size). On those molecules ωB97M-V (7%) and CCSD(T) (5%) met our marks. The highest step of one atom's removal didn't predict the measured activation energies of eight whole etches of Si and SiO₂, and missed our mark. Three of those, all by halogens or their atoms, had a stage for which no path to a stable product was found, and the other five were off by 0.8 eV on average (about 80%). These checks, and any counts of repeated searches, are from calculations in our DFT code, another code. The quickest 26 of 28 steps that were searched afresh in both codes had the same sort of outcome, though in one a search found only a part of the path. Their r²SCAN+rVV10 barriers and other energies differed by a mean 0.018 eV (under 2%), and by at most 0.05 eV but for two reaction energies (0.13 and 0.28 eV), whose searches probably found different products. The other 2 weren't compared. RPBE has no dispersion term, so can put a state that dispersion binds, as it does a large adsorbed molecule, far too high. The methods' agreement is therefore also counted without it. A value “on a cluster” is a hybrid's on the slab, corrected to the named method on a cluster that is cut from it, and so isn't independent of that hybrid's."], "members": [{"member": "Si(100)-(2×1), with one F on each dimer atom; site 1; (*Si)₂SiF₂; bond to *Si (a back bond)", "note": "Its own record lists a doubt. A search for the etchant's first reaction there has a record of its own. Its path was found by leading the etchant in along one line, and a free one may react elsewhere first. Its molecule's second half binds only later, and may well land elsewhere.", "r²SCAN+rVV10": 0.57, "CCSD(T) on a cluster": 1.16, "HSE06-D3(BJ)": 0.87, "rev-vdW-DF2": 0.46, "RPBE": 0.76, "ωB97M-V on a cluster": 1.31}, {"member": "Si(111), with one F on each top Si atom; site 1; (*Si)₂SiF₂; bond to *Si (a back bond)", "note": "Its own record lists a doubt. A search for the etchant's first reaction there has a record of its own. In the surface before the step F74 lies 1.7 Å under Si46, where it may not get directly from the gas. Its molecule's second half binds only later, and may well land elsewhere.", "r²SCAN+rVV10": 0.53, "HSE06-D3(BJ)": 0.73, "rev-vdW-DF2": 0.47, "RPBE": 0.85, "ωB97M-V on a cluster": 1.0}], "agreement": {"margin": 0.03, "all methods but CCSD(T) on a cluster and RPBE and ωB97M-V on a cluster": {"on_each_member's_sign": {"agree": 2, "disagree": 0}, "on_each_pair's_order": {"agree": 0, "disagree": 0, "too_close_to_tell": 1}}, "all methods": {"on_each_member's_sign": {"agree": 2, "disagree": 0}, "on_each_pair's_order": {"agree": 0, "disagree": 1}}, "HSE06-D3(BJ) against r²SCAN+rVV10": {"on_each_member's_sign": {"agree": 2, "disagree": 0}, "on_each_pair's_order": {"agree": 1, "disagree": 0}, "mean_difference": 0.25, "mean_absolute_difference_as_percent_of_the_mean_size": 45.5, "mean_absolute_difference_in_changes_between_members_as_percent_of_their_mean_size": 250.0}, "rev-vdW-DF2 against r²SCAN+rVV10": {"on_each_member's_sign": {"agree": 2, "disagree": 0}, "on_each_pair's_order": {"agree": 0, "disagree": 0, "too_close_to_tell": 1}, "mean_difference": -0.085, "mean_absolute_difference_as_percent_of_the_mean_size": 15.5, "mean_absolute_difference_in_changes_between_members_as_percent_of_their_mean_size": 125.0}, "RPBE against r²SCAN+rVV10": {"on_each_member's_sign": {"agree": 2, "disagree": 0}, "on_each_pair's_order": {"agree": 0, "disagree": 1}, "mean_difference": 0.255, "mean_absolute_difference_as_percent_of_the_mean_size": 46.4, "mean_absolute_difference_in_changes_between_members_as_percent_of_their_mean_size": 325.0}, "ωB97M-V on a cluster against r²SCAN+rVV10": {"on_each_member's_sign": {"agree": 2, "disagree": 0}, "on_each_pair's_order": {"agree": 1, "disagree": 0}, "mean_difference": 0.605, "mean_absolute_difference_as_percent_of_the_mean_size": 110.0, "mean_absolute_difference_in_changes_between_members_as_percent_of_their_mean_size": 675.0}}}, {"quantity": "the largest rise on the whole way from the reactants to the products, any desorption included, in eV", "methods_and_checks": ["Plane-wave PAW DFT on slabs in VASP 6.6.1, with no zero-point terms. A learned potential proposed the structures, r²SCAN+rVV10 converged them, and any other method is a single point on those. Where 17 saddles from the same search were set against experiments, mostly for small molecules on silicon and metals, r²SCAN+rVV10's energy from the gas was off by 0.38 eV on average (70% of their mean size), and too low in 16. Against seven measured activation energies of eliminations from silanes, halodisilanes and germanes in the gas, r²SCAN+rVV10 with zero-point terms was off by 0.18 eV on average (8%), and missed our mark on the changes between like reactions (0.28 eV off, or about 100% of their mean size). On those molecules ωB97M-V (7%) and CCSD(T) (5%) met our marks. The highest step of one atom's removal didn't predict the measured activation energies of eight whole etches of Si and SiO₂, and missed our mark. Three of those, all by halogens or their atoms, had a stage for which no path to a stable product was found, and the other five were off by 0.8 eV on average (about 80%). These checks, and any counts of repeated searches, are from calculations in our DFT code, another code. The quickest 26 of 28 steps that were searched afresh in both codes had the same sort of outcome, though in one a search found only a part of the path. Their r²SCAN+rVV10 barriers and other energies differed by a mean 0.018 eV (under 2%), and by at most 0.05 eV but for two reaction energies (0.13 and 0.28 eV), whose searches probably found different products. The other 2 weren't compared. RPBE has no dispersion term, so can put a state that dispersion binds, as it does a large adsorbed molecule, far too high. The methods' agreement is therefore also counted without it. A value “on a cluster” is a hybrid's on the slab, corrected to the named method on a cluster that is cut from it, and so isn't independent of that hybrid's."], "members": [{"member": "Si(100)-(2×1), with one F on each dimer atom; site 1; (*Si)₂SiF₂; bond to *Si (a back bond)", "note": "Its own record lists a doubt. A search for the etchant's first reaction there has a record of its own. Its path was found by leading the etchant in along one line, and a free one may react elsewhere first. Its molecule's second half binds only later, and may well land elsewhere.", "r²SCAN+rVV10": 0.57, "CCSD(T) on a cluster": 1.16, "HSE06-D3(BJ)": 0.87, "rev-vdW-DF2": 0.46, "RPBE": 0.93, "ωB97M-V on a cluster": 1.31}, {"member": "Si(111), with one F on each top Si atom; site 1; (*Si)₂SiF₂; bond to *Si (a back bond)", "note": "Its own record lists a doubt. A search for the etchant's first reaction there has a record of its own. In the surface before the step F74 lies 1.7 Å under Si46, where it may not get directly from the gas. Its molecule's second half binds only later, and may well land elsewhere.", "r²SCAN+rVV10": 0.53, "HSE06-D3(BJ)": 0.73, "rev-vdW-DF2": 0.47, "RPBE": 1.01, "ωB97M-V on a cluster": 1.0}], "agreement": {"margin": 0.03, "all methods but CCSD(T) on a cluster and RPBE and ωB97M-V on a cluster": {"on_each_member's_sign": {"agree": 2, "disagree": 0}, "on_each_pair's_order": {"agree": 0, "disagree": 0, "too_close_to_tell": 1}}, "all methods": {"on_each_member's_sign": {"agree": 2, "disagree": 0}, "on_each_pair's_order": {"agree": 0, "disagree": 1}}, "HSE06-D3(BJ) against r²SCAN+rVV10": {"on_each_member's_sign": {"agree": 2, "disagree": 0}, "on_each_pair's_order": {"agree": 1, "disagree": 0}, "mean_difference": 0.25, "mean_absolute_difference_as_percent_of_the_mean_size": 45.5, "mean_absolute_difference_in_changes_between_members_as_percent_of_their_mean_size": 250.0}, "rev-vdW-DF2 against r²SCAN+rVV10": {"on_each_member's_sign": {"agree": 2, "disagree": 0}, "on_each_pair's_order": {"agree": 0, "disagree": 0, "too_close_to_tell": 1}, "mean_difference": -0.085, "mean_absolute_difference_as_percent_of_the_mean_size": 15.5, "mean_absolute_difference_in_changes_between_members_as_percent_of_their_mean_size": 125.0}, "RPBE against r²SCAN+rVV10": {"on_each_member's_sign": {"agree": 2, "disagree": 0}, "on_each_pair's_order": {"agree": 0, "disagree": 1}, "mean_difference": 0.42, "mean_absolute_difference_as_percent_of_the_mean_size": 76.4, "mean_absolute_difference_in_changes_between_members_as_percent_of_their_mean_size": 300.0}, "ωB97M-V on a cluster against r²SCAN+rVV10": {"on_each_member's_sign": {"agree": 2, "disagree": 0}, "on_each_pair's_order": {"agree": 1, "disagree": 0}, "mean_difference": 0.605, "mean_absolute_difference_as_percent_of_the_mean_size": 110.0, "mean_absolute_difference_in_changes_between_members_as_percent_of_their_mean_size": 675.0}}}, {"quantity": "the saddle's energy from the gas, in eV", "methods_and_checks": ["Plane-wave PAW DFT on slabs in VASP 6.6.1, with no zero-point terms. A learned potential proposed the structures, r²SCAN+rVV10 converged them, and any other method is a single point on those. Where 17 saddles from the same search were set against experiments, mostly for small molecules on silicon and metals, r²SCAN+rVV10's energy from the gas was off by 0.38 eV on average (70% of their mean size), and too low in 16. Against seven measured activation energies of eliminations from silanes, halodisilanes and germanes in the gas, r²SCAN+rVV10 with zero-point terms was off by 0.18 eV on average (8%), and missed our mark on the changes between like reactions (0.28 eV off, or about 100% of their mean size). On those molecules ωB97M-V (7%) and CCSD(T) (5%) met our marks. The highest step of one atom's removal didn't predict the measured activation energies of eight whole etches of Si and SiO₂, and missed our mark. Three of those, all by halogens or their atoms, had a stage for which no path to a stable product was found, and the other five were off by 0.8 eV on average (about 80%). These checks, and any counts of repeated searches, are from calculations in our DFT code, another code. The quickest 26 of 28 steps that were searched afresh in both codes had the same sort of outcome, though in one a search found only a part of the path. Their r²SCAN+rVV10 barriers and other energies differed by a mean 0.018 eV (under 2%), and by at most 0.05 eV but for two reaction energies (0.13 and 0.28 eV), whose searches probably found different products. The other 2 weren't compared. RPBE has no dispersion term, so can put a state that dispersion binds, as it does a large adsorbed molecule, far too high. The methods' agreement is therefore also counted without it. A value “on a cluster” is a hybrid's on the slab, corrected to the named method on a cluster that is cut from it, and so isn't independent of that hybrid's."], "members": [{"member": "Si(100)-(2×1), with one F on each dimer atom; site 1; (*Si)₂SiF₂; bond to *Si (a back bond)", "note": "Its own record lists a doubt. A search for the etchant's first reaction there has a record of its own. Its path was found by leading the etchant in along one line, and a free one may react elsewhere first. Its molecule's second half binds only later, and may well land elsewhere.", "r²SCAN+rVV10": 0.33, "CCSD(T) on a cluster": 0.96, "HSE06-D3(BJ)": 0.65, "rev-vdW-DF2": 0.26, "RPBE": 0.93, "ωB97M-V on a cluster": 1.09}, {"member": "Si(111), with one F on each top Si atom; site 1; (*Si)₂SiF₂; bond to *Si (a back bond)", "note": "Its own record lists a doubt. A search for the etchant's first reaction there has a record of its own. In the surface before the step F74 lies 1.7 Å under Si46, where it may not get directly from the gas. Its molecule's second half binds only later, and may well land elsewhere.", "r²SCAN+rVV10": 0.33, "HSE06-D3(BJ)": 0.55, "rev-vdW-DF2": 0.29, "RPBE": 1.01, "ωB97M-V on a cluster": 0.83}], "agreement": {"margin": 0.03, "all methods but CCSD(T) on a cluster and RPBE and ωB97M-V on a cluster": {"on_each_member's_sign": {"agree": 2, "disagree": 0}, "on_each_pair's_order": {"agree": 0, "disagree": 0, "too_close_to_tell": 1}}, "all methods": {"on_each_member's_sign": {"agree": 2, "disagree": 0}, "on_each_pair's_order": {"agree": 0, "disagree": 1}}, "HSE06-D3(BJ) against r²SCAN+rVV10": {"on_each_member's_sign": {"agree": 2, "disagree": 0}, "on_each_pair's_order": {"agree": 0, "disagree": 0, "too_close_to_tell": 1}, "mean_difference": 0.27, "mean_absolute_difference_as_percent_of_the_mean_size": 81.8, "mean_absolute_difference_in_changes_between_members_as_percent_of_their_mean_size": null}, "rev-vdW-DF2 against r²SCAN+rVV10": {"on_each_member's_sign": {"agree": 2, "disagree": 0}, "on_each_pair's_order": {"agree": 0, "disagree": 0, "too_close_to_tell": 1}, "mean_difference": -0.055, "mean_absolute_difference_as_percent_of_the_mean_size": 16.7, "mean_absolute_difference_in_changes_between_members_as_percent_of_their_mean_size": null}, "RPBE against r²SCAN+rVV10": {"on_each_member's_sign": {"agree": 2, "disagree": 0}, "on_each_pair's_order": {"agree": 0, "disagree": 0, "too_close_to_tell": 1}, "mean_difference": 0.64, "mean_absolute_difference_as_percent_of_the_mean_size": 193.9, "mean_absolute_difference_in_changes_between_members_as_percent_of_their_mean_size": null}, "ωB97M-V on a cluster against r²SCAN+rVV10": {"on_each_member's_sign": {"agree": 2, "disagree": 0}, "on_each_pair's_order": {"agree": 0, "disagree": 0, "too_close_to_tell": 1}, "mean_difference": 0.63, "mean_absolute_difference_as_percent_of_the_mean_size": 190.9, "mean_absolute_difference_in_changes_between_members_as_percent_of_their_mean_size": null}}}, {"quantity": "the adsorption energy, in eV", "methods_and_checks": ["Plane-wave PAW DFT on slabs in VASP 6.6.1, with no zero-point terms. A learned potential proposed the structures, r²SCAN+rVV10 converged them, and any other method is a single point on those. Where 17 saddles from the same search were set against experiments, mostly for small molecules on silicon and metals, r²SCAN+rVV10's energy from the gas was off by 0.38 eV on average (70% of their mean size), and too low in 16. Against seven measured activation energies of eliminations from silanes, halodisilanes and germanes in the gas, r²SCAN+rVV10 with zero-point terms was off by 0.18 eV on average (8%), and missed our mark on the changes between like reactions (0.28 eV off, or about 100% of their mean size). On those molecules ωB97M-V (7%) and CCSD(T) (5%) met our marks. The highest step of one atom's removal didn't predict the measured activation energies of eight whole etches of Si and SiO₂, and missed our mark. Three of those, all by halogens or their atoms, had a stage for which no path to a stable product was found, and the other five were off by 0.8 eV on average (about 80%). These checks, and any counts of repeated searches, are from calculations in our DFT code, another code. The quickest 26 of 28 steps that were searched afresh in both codes had the same sort of outcome, though in one a search found only a part of the path. Their r²SCAN+rVV10 barriers and other energies differed by a mean 0.018 eV (under 2%), and by at most 0.05 eV but for two reaction energies (0.13 and 0.28 eV), whose searches probably found different products. The other 2 weren't compared. RPBE has no dispersion term, so can put a state that dispersion binds, as it does a large adsorbed molecule, far too high. The methods' agreement is therefore also counted without it. A value “on a cluster” is a hybrid's on the slab, corrected to the named method on a cluster that is cut from it, and so isn't independent of that hybrid's."], "members": [{"member": "Si(100)-(2×1), with one F on each dimer atom; site 1; (*Si)₂SiF₂; bond to *Si (a back bond)", "note": "Its own record lists a doubt. A search for the etchant's first reaction there has a record of its own.", "r²SCAN+rVV10": -0.24, "CCSD(T) on a cluster": -0.21, "HSE06-D3(BJ)": -0.22, "rev-vdW-DF2": -0.21, "RPBE": 0.17, "ωB97M-V on a cluster": -0.22}, {"member": "Si(111), with one F on each top Si atom; site 1; (*Si)₂SiF₂; bond to *Si (a back bond)", "note": "Its own record lists a doubt. A search for the etchant's first reaction there has a record of its own. In the surface before the step F74 lies 1.7 Å under Si46, where it may not get directly from the gas.", "r²SCAN+rVV10": -0.2, "HSE06-D3(BJ)": -0.18, "rev-vdW-DF2": -0.18, "RPBE": 0.16, "ωB97M-V on a cluster": -0.17}], "agreement": {"margin": 0.03, "all methods but CCSD(T) on a cluster and RPBE and ωB97M-V on a cluster": {"on_each_member's_sign": {"agree": 2, "disagree": 0}, "on_each_pair's_order": {"agree": 0, "disagree": 0, "too_close_to_tell": 1}}, "all methods": {"on_each_member's_sign": {"agree": 0, "disagree": 2}, "on_each_pair's_order": {"agree": 0, "disagree": 0, "too_close_to_tell": 1}}, "HSE06-D3(BJ) against r²SCAN+rVV10": {"on_each_member's_sign": {"agree": 2, "disagree": 0}, "on_each_pair's_order": {"agree": 1, "disagree": 0}, "mean_difference": 0.02, "mean_absolute_difference_as_percent_of_the_mean_size": 9.1, "mean_absolute_difference_in_changes_between_members_as_percent_of_their_mean_size": 0.0}, "rev-vdW-DF2 against r²SCAN+rVV10": {"on_each_member's_sign": {"agree": 2, "disagree": 0}, "on_each_pair's_order": {"agree": 0, "disagree": 0, "too_close_to_tell": 1}, "mean_difference": 0.025, "mean_absolute_difference_as_percent_of_the_mean_size": 11.4, "mean_absolute_difference_in_changes_between_members_as_percent_of_their_mean_size": 25.0}, "RPBE against r²SCAN+rVV10": {"on_each_member's_sign": {"agree": 0, "disagree": 2}, "on_each_pair's_order": {"agree": 0, "disagree": 0, "too_close_to_tell": 1}, "mean_difference": 0.385, "mean_absolute_difference_as_percent_of_the_mean_size": 175.0, "mean_absolute_difference_in_changes_between_members_as_percent_of_their_mean_size": 125.0}, "ωB97M-V on a cluster against r²SCAN+rVV10": {"on_each_member's_sign": {"agree": 2, "disagree": 0}, "on_each_pair's_order": {"agree": 1, "disagree": 0}, "mean_difference": 0.025, "mean_absolute_difference_as_percent_of_the_mean_size": 11.4, "mean_absolute_difference_in_changes_between_members_as_percent_of_their_mean_size": 25.0}}}, {"quantity": "the reaction energy, in eV", "methods_and_checks": ["Plane-wave PAW DFT on slabs in VASP 6.6.1, with no zero-point terms. A learned potential proposed the structures, r²SCAN+rVV10 converged them, and any other method is a single point on those. Where 17 saddles from the same search were set against experiments, mostly for small molecules on silicon and metals, r²SCAN+rVV10's energy from the gas was off by 0.38 eV on average (70% of their mean size), and too low in 16. Against seven measured activation energies of eliminations from silanes, halodisilanes and germanes in the gas, r²SCAN+rVV10 with zero-point terms was off by 0.18 eV on average (8%), and missed our mark on the changes between like reactions (0.28 eV off, or about 100% of their mean size). On those molecules ωB97M-V (7%) and CCSD(T) (5%) met our marks. The highest step of one atom's removal didn't predict the measured activation energies of eight whole etches of Si and SiO₂, and missed our mark. Three of those, all by halogens or their atoms, had a stage for which no path to a stable product was found, and the other five were off by 0.8 eV on average (about 80%). These checks, and any counts of repeated searches, are from calculations in our DFT code, another code. The quickest 26 of 28 steps that were searched afresh in both codes had the same sort of outcome, though in one a search found only a part of the path. Their r²SCAN+rVV10 barriers and other energies differed by a mean 0.018 eV (under 2%), and by at most 0.05 eV but for two reaction energies (0.13 and 0.28 eV), whose searches probably found different products. The other 2 weren't compared. RPBE has no dispersion term, so can put a state that dispersion binds, as it does a large adsorbed molecule, far too high. The methods' agreement is therefore also counted without it. A value “on a cluster” is a hybrid's on the slab, corrected to the named method on a cluster that is cut from it, and so isn't independent of that hybrid's."], "members": [{"member": "Si(100)-(2×1), with one F on each dimer atom; site 1; (*Si)₂SiF₂; bond to *Si (a back bond)", "note": "Its own record lists a doubt. A search for the etchant's first reaction there has a record of its own. It's to the lowest product found, which is at another bond or site than the path. The path's own is -2.59 eV in r²SCAN+rVV10.", "r²SCAN+rVV10": -2.88, "HSE06-D3(BJ)": -2.7, "rev-vdW-DF2": -2.57, "RPBE": -1.57}, {"member": "Si(111), with one F on each top Si atom; site 1; (*Si)₂SiF₂; bond to *Si (a back bond)", "note": "Its own record lists a doubt. A search for the etchant's first reaction there has a record of its own. In the surface before the step F74 lies 1.7 Å under Si46, where it may not get directly from the gas. It's to the lowest product found, which is at another bond or site than the path. The path's own is -2.25 eV in r²SCAN+rVV10. The lowest product also has Si46–F74 parted, which its energy includes.", "r²SCAN+rVV10": -2.37, "HSE06-D3(BJ)": -2.13, "rev-vdW-DF2": -2.09, "RPBE": -1.23}], "agreement": {"margin": 0.03, "all methods but RPBE": {"on_each_member's_sign": {"agree": 2, "disagree": 0}, "on_each_pair's_order": {"agree": 1, "disagree": 0}}, "all methods": {"on_each_member's_sign": {"agree": 2, "disagree": 0}, "on_each_pair's_order": {"agree": 1, "disagree": 0}}, "HSE06-D3(BJ) against r²SCAN+rVV10": {"on_each_member's_sign": {"agree": 2, "disagree": 0}, "on_each_pair's_order": {"agree": 1, "disagree": 0}, "mean_difference": 0.21, "mean_absolute_difference_as_percent_of_the_mean_size": 8.0, "mean_absolute_difference_in_changes_between_members_as_percent_of_their_mean_size": 11.8}, "rev-vdW-DF2 against r²SCAN+rVV10": {"on_each_member's_sign": {"agree": 2, "disagree": 0}, "on_each_pair's_order": {"agree": 1, "disagree": 0}, "mean_difference": 0.295, "mean_absolute_difference_as_percent_of_the_mean_size": 11.2, "mean_absolute_difference_in_changes_between_members_as_percent_of_their_mean_size": 5.9}, "RPBE against r²SCAN+rVV10": {"on_each_member's_sign": {"agree": 2, "disagree": 0}, "on_each_pair's_order": {"agree": 1, "disagree": 0}, "mean_difference": 1.23, "mean_absolute_difference_as_percent_of_the_mean_size": 46.7, "mean_absolute_difference_in_changes_between_members_as_percent_of_their_mean_size": 33.3}}}]}